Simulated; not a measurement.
{"formula": "Yb2CoOsO6", "space_group": "P-1", "property": "plasma frequency and Fermi velocity", "method": {"name": "r²SCAN+U (U = 2.3 eV on Co)", "program": "The DFT code and BoltzTraP2 26.3.1", "known_error": "In our tests on 28 metals, its plasma frequencies missed the measured ones by 13% in the median and were mostly too high, most of all in the magnets Fe and FeSn, at 1.7 and 2.6 times the measured."}, "notes": ["BoltzTraP2 interpolated the bands from 1156 irreducible k-points. The sums over the Fermi surface are at 300 K, without spin–orbit coupling. The plasma frequency is Drude's, unscreened. All electrons are taken to have one mean free path λ, which isn't calculated. Correlations that make electrons heavier are left out.", "These figures depend on the U, and this method can leave a real Mott insulator metallic.", "These are the figures of the magnetic order that is given, and can change much with that order.", "The remaining notes are on the crystal's structure and ground state.", "The crystal's structure is within 0.1 Å of space group C2/m.", "r²SCAN binds trivalent Yb too weakly, by about 0.6 eV for each Yb atom beyond its usual error, and divalent YbCl₂ by 0.4, in our tests against measurement. It also puts Yb's filled 4f levels too high, which narrows the gap of a compound of divalent Yb or closes it.", "The magnetic orders were compared without spin–orbit coupling, which is strong on Os, and can change which is lowest.", "r²SCAN+U can choose the wrong magnetic order, or give one to a crystal that really has none.", "With a U, an order of the d orbitals can distort a crystal far more than it really does."], "caution": "Some of these results are doubtful; see the notes after them.", "values": {"plasma_frequency_eV": 0.41, "rms_fermi_velocity_1e5_m_per_s": 0.24, "resistivity_times_mean_free_path_1e-16_ohm_m2": 81.6, "lowest_plasma_frequency_eV": 0.17, "highest_plasma_frequency_eV": 0.65, "resistivity_times_mean_free_path_along_best_axis_1e-16_ohm_m2": 37.5, "resistivity_times_mean_free_path_along_worst_axis_1e-16_ohm_m2": 295}, "structure": {"cell": {"a": 5.441, "b": 5.449, "c": 5.472, "alpha": 119.25, "beta": 90.49, "gamma": 119.29}, "sites": [["Yb", "2i", 0.2509, 0.4969, 0.7211], ["Co", "1a", 0, 0, 0], ["Os", "1f", 0.5, 0, 0.5], ["O", "2i", 0.1842, 0.8639, 0.6728], ["O", "2i", 0.2655, 0.5263, 0.145], ["O", "2i", 0.3212, 0.1375, 0.323]], "relaxed_in": "r²SCAN+U (U = 2.3 eV on Co)", "starting_structure": "a calculated one from the Alexandria database"}, "ground_state": {"method": "r²SCAN+U", "program": "dft", "energy_above_hull_meV_per_atom": 54, "magnetic_order": "antiferromagnetic", "kind_of_order_is_decided_in_this_method": false}, "notes_on_the_results": {"notes": ["The plasma frequency is 0.65 eV at 5° from b, 0.25 at 3° from the normal to the bc plane and 0.17 at 20° from the normal to the ab plane, with a root mean square of 0.41. On their own k-mesh, these sums have 1.28 states per eV and atom at the Fermi level.", "The resistivity times λ is 37.5 × 10⁻¹⁶ Ω m² at 5° from b, 150 at 9° from the normal to the bc plane and 295 at 27° from c, with a harmonic mean of 81.6.", "A plasma frequency under 0.2 eV may be mostly the k-mesh's noise.", "The remaining notes are on the crystal's structure and ground state.", "The crystal's relaxation began in space group C2/m with 10 atoms in the primitive cell, and didn't keep that symmetry.", "The magnetic order is undecided, since the lowest states are too close to rank with confidence.", "The crystal comes out as a metal with its U, which suits insulators: a U favours moments, and an order of charges or orbitals that would open a gap can be missed."]}, "run_times": {"this_property": ["r²SCAN+U single point with band energies, with its SCF unconverged, 7 runs (20 atoms, 500 k-points, spin-polarised): from 8.1 min (bands at 436 k-points) to 22 min (bands at 385 k-points) on 16 vCPUs, summing to 2.0 h.", "r²SCAN+U single point with band energies, 7 runs (20 atoms, 500 k-points, spin-polarised): from 20 min (bands at 320 k-points) to 32 min (bands at 386 k-points) on 32 vCPUs (Intel Xeon), summing to 3.2 h.", "BoltzTraP2, band interpolation and Boltzmann transport, 3 runs (20 atoms, 8 bands): from 4 s (436 irreducible k-points) to 6 s (1,156 irreducible k-points) on 4 vCPUs (AMD EPYC), summing to 15 s.", "Together these used 134 vCPU-hours."]}}